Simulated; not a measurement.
{"material": "amorphous SiO₂/largely crystalline HfO₂ with an oxide layer of 75% Ta and 25% Al", "family": "dipole layers between amorphous silica and largely crystalline hafnia", "design": {"dopant": "Al", "codopant": "Ta", "share": 75}, "added_cations_1e14_per_cm2": {"Al": 1.81, "Ta": 5.44}, "method": "Learned potentials made this structure. NEP89 quenched the two films, and PET-MAD relaxed them, and then, with every mass set to 25 u, melted the middle of the stack at 5000 K, held it at 3200 K for 4.5 ps, cooled it to 1400 K in 9 ps and then to 100 K, and relaxed it. r²SCAN at 500 eV (PAW, Γ point, dipole correction) then relaxed it for up to 12 steps, towards 0.12 eV/Å. Atoms tagged 0 stayed where the potentials put them, and those tagged 2 moved as one body. The undoped stacks' and crystalline oxides' values were calculated beforehand in the DFT code, with the same PAW files. A threshold shift is the vacuum step of a blank, which is the same stack with a layer of HfO₂, less this stack's.", "check_against_measurements": "This method missed its check: for six elements, differences between mean shifts were 0.32 V off, where 0.25 was allowed and predicting no change gives 0.44. That supports a large change's direction, and not its size. The other quantities are unchecked. Measured with Al alone, in other stacks: +40 mV for each 10¹⁴/cm² (Suarez-Segovia et al., IEEE Electron Device Letters), and +0.12 V for 0.56 nm of its oxide (Zheng et al., IEEE Transactions on Electron Devices, 2022).", "limits": "There is no silicon channel, gate metal or fixed charge, and the layer was put at the interface by hand. The potentials have no explicit long-range electrostatics. PET-MAD's energies favour large dipoles more than r²SCAN's do, so it probably exaggerates differences between layers. The slab's free faces can set its gap. The melt's height is fixed by an assumed volume for each oxide, which the added thickness mostly repeats.", "note": "This is one small glass. Its step scatters from glass to glass by 0.6 to 1.2 V, depending on the layer, so only the mean of many is a prediction. A state's shares are as the DFT code divides it among the atoms, and another division would give other shares.", "zero_of_the_shifts": "The blank only adds HfO₂ to HfO₂, which should shift nothing, yet its vacuum step lies 0.26 ± 0.05 V from that of the stack with no layer, for an unknown cause. So the zero of these shifts is unsure by about that much, and those from the blank were mostly more negative than the measured ones.", "threshold_shift_of_all_cells_V": {"mean": 0.017, "standard_error": 0.079, "cells": 126, "mean_from_the_stack_with_no_layer": 0.278}, "r2SCAN": {"vacuum_step_hafnia_less_silica_eV": -2.082, "slab_gap_eV": 3.792, "highest_filled_state_shares": {"O": 0.95, "Si": 0.0, "Hf": 0.04, "Ta": 0.01, "Al": 0.0}, "lowest_empty_state_shares": {"O": 0.34, "Si": 0.01, "Hf": 0.06, "Ta": 0.59, "Al": 0.0}, "threshold_shift_V": 1.113, "largest_force_left_eV_per_angstrom": 1.368, "dopants": {"Al": {"effective_coordination_number": 4.18, "oxygen_bond_angstrom": 1.792, "share_of_its_oxygens_on_Si": 0.38, "share_of_its_oxygens_on_Hf": 0.25}, "Ta": {"effective_coordination_number": 4.99, "oxygen_bond_angstrom": 1.931, "share_of_its_oxygens_on_Si": 0.21, "share_of_its_oxygens_on_Hf": 0.42}}, "Si_O_Si_bridges": 44, "oxygens_on_one_Si": 8, "O_O_bonds": 0}, "structure_from_the_learned_potentials": {"cell_angstrom": [10.5, 10.5, 29.0], "elements": "O O O Si O O Si O O Si Si Si O O Si Si O Si O Si O Si Si Si O O Si O Si O O O Si Si O O Si O O Si O O Si O O O O O O O O O O Si O Si Si O O Si O O O O O O O O Si O O O O Hf Hf O O O O O O O O Hf Hf O O Hf O O O Hf O O O O Hf Hf O O O O Hf O Hf O O O Hf O Hf Hf O O O O O Hf Hf Hf O O O Hf Hf O O Hf O Hf O O O Hf O Hf O O O O Hf O Hf O O Ta O O O Ta Al O Ta Ta O Ta O O O O Al O O Ta O O O O O O", "tags": "01101111001111000100001000001101110101111011110100001100111001111000101021211221222121121211111111222211122221221211122112212211122222112112221111111111111111111111111111", "positions_angstrom": [[9.99, 1.163, 5.2], [6.674, 1.493, 10.859], [9.126, 4.543, 15.712], [6.334, 0.602, 6.99], [10.089, 8.335, 9.169], [6.348, 4.529, 15.78], [6.304, 3.027, 15.041], [0.404, 9.477, 11.241], [8.33, 4.993, 7.692], [7.31, 4.896, 8.956], [10.425, 1.757, 9.098], [4.174, 8.51, 9.661], [8.217, 9.727, 10.58], [0.246, 2.942, 10.124], [10.016, 8.405, 7.58], [2.273, 7.023, 6.81], [2.165, 5.665, 5.912], [8.063, 7.223, 12.668], [5.89, 4.426, 8.276], [10.462, 2.546, 5.989], [2.137, 4.033, 7.981], [7.879, 7.685, 5.766], [3.822, 4.385, 11.726], [8.198, 4.75, 6.076], [9.816, 9.944, 7.08], [5.176, 10.099, 6.438], [4.969, 8.501, 6.66], [7.59, 0.715, 5.971], [5.716, 2.015, 12.136], [6.803, 6.219, 9.742], [8.616, 7.689, 7.204], [4.378, 2.848, 11.674], [9.992, 4.356, 10.42], [9.557, 8.782, 10.624], [2.608, 6.528, 8.335], [8.384, 4.222, 9.999], [9.007, 10.452, 5.754], [3.048, 4.846, 13.127], [2.886, 4.737, 10.442], [7.596, 0.542, 9.834], [2.661, 0.279, 11.492], [3.49, 7.952, 6.215], [5.768, 6.465, 10.966], [9.17, 7.495, 11.51], [8.889, 1.379, 9.396], [5.091, 0.668, 12.767], [8.546, 9.016, 5.003], [10.09, 4.695, 11.946], [6.987, 0.029, 8.355], [0.841, 7.789, 6.859], [8.214, 6.169, 5.233], [1.482, 3.083, 5.628], [4.387, 7.128, 10.465], [4.042, 10.134, 12.106], [6.249, 7.796, 5.922], [5.566, 3.624, 6.877], [2.021, 5.184, 9.134], [6.566, 7.304, 12.076], [1.035, 0.601, 9.329], [2.477, 4.132, 6.396], [10.492, 2.224, 7.572], [6.44, 2.829, 13.399], [4.812, 9.574, 10.744], [2.609, 9.006, 9.558], [5.263, 5.121, 11.676], [5.664, 2.043, 7.19], [4.088, 3.887, 6.249], [4.992, 8.235, 8.248], [1.68, 10.085, 10.406], [6.736, 4.058, 5.829], [0.452, 5.394, 9.544], [9.41, 3.754, 5.646], [3.591, 0.282, 21.983], [9.146, 0.375, 19.827], [2.179, 5.539, 22.468], [10.345, 4.034, 18.33], [4.983, 2.106, 20.256], [8.8, 2.04, 23.948], [8.801, 9.036, 23.949], [2.434, 5.234, 20.447], [1.064, 0.289, 22.183], [6.315, 3.79, 22.183], [0.742, 9.04, 23.995], [6.376, 1.97, 18.8], [10.095, 0.288, 23.575], [4.779, 9.122, 19.591], [2.354, 7.348, 18.827], [2.18, 9.039, 22.469], [1.998, 3.272, 15.3], [8.8, 5.54, 23.95], [8.074, 8.652, 13.538], [9.002, 3.941, 19.9], [9.872, 8.96, 19.946], [5.044, 3.444, 17.975], [10.19, 5.652, 20.218], [2.02, 0.448, 14.671], [5.842, 9.387, 17.654], [1.123, 8.892, 18.586], [8.843, 7.283, 21.991], [3.55, 9.037, 23.941], [8.843, 0.284, 21.992], [0.741, 2.04, 23.996], [3.84, 3.853, 19.88], [5.894, 7.317, 18.038], [1.324, 5.694, 18.848], [6.316, 0.291, 22.183], [3.59, 3.786, 21.985], [1.062, 3.789, 22.18], [4.843, 7.289, 23.57], [9.763, 7.868, 15.627], [7.431, 9.04, 22.476], [2.178, 2.04, 22.468], [4.943, 0.643, 18.16], [5.989, 2.039, 23.996], [7.581, 5.573, 20.32], [4.831, 2.401, 15.448], [10.11, 2.196, 20.086], [4.842, 0.288, 23.569], [10.095, 3.788, 23.574], [0.978, 2.279, 18.534], [2.39, 2.042, 20.174], [1.065, 7.288, 22.182], [6.316, 7.29, 22.185], [5.465, 7.359, 20.095], [4.843, 3.789, 23.569], [5.99, 5.539, 23.997], [8.255, 6.129, 17.673], [6.357, 5.268, 17.64], [5.086, 5.424, 19.526], [7.43, 2.04, 22.475], [3.548, 2.037, 23.939], [3.55, 5.54, 23.94], [0.743, 5.538, 23.995], [10.095, 7.288, 23.574], [2.206, 9.628, 20.154], [8.897, 7.163, 19.743], [3.592, 7.285, 21.984], [0.217, 0.353, 18.516], [7.25, 8.394, 20.228], [8.84, 3.787, 21.992], [7.43, 5.54, 22.477], [5.99, 9.041, 23.996], [3.725, 0.405, 19.881], [1.725, 9.179, 16.687], [7.723, 3.55, 18.158], [8.739, 9.314, 15.107], [10.228, 2.895, 13.891], [7.515, 0.255, 18.596], [2.637, 7.328, 14.855], [3.505, 3.089, 16.6], [8.738, 3.117, 16.647], [8.384, 5.95, 13.567], [2.905, 9.257, 15.192], [9.897, 6.136, 16.411], [3.618, 9.175, 13.333], [2.32, 5.497, 14.801], [7.353, 9.416, 16.301], [1.206, 5.701, 16.714], [3.659, 4.978, 16.085], [0.431, 5.675, 14.445], [9.684, 4.691, 13.611], [7.662, 2.144, 20.373], [7.473, 2.209, 15.826], [0.655, 1.789, 15.003], [2.529, 1.618, 17.32], [2.491, 3.936, 18.298], [9.811, 0.276, 14.825], [10.343, 7.214, 18.163], [4.484, 9.344, 16.172], [10.258, 2.154, 16.666]]}, "structure_after_r2SCAN": {"cell_angstrom": [10.5, 10.5, 29.0], "elements": "O O O Si O O Si O O Si Si Si O O Si Si O Si O Si O Si Si Si O O Si O Si O O O Si Si O O Si O O Si O O Si O O O O O O O O O O Si O Si Si O O Si O O O O O O O O Si O O O O Hf Hf O O O O O O O O Hf Hf O O Hf O O O Hf O O O O Hf Hf O O O O Hf O Hf O O O Hf O Hf Hf O O O O O Hf Hf Hf O O O Hf Hf O O Hf O Hf O O O Hf O Hf O O O O Hf O Hf O O Ta O O O Ta Al O Ta Ta O Ta O O O O Al O O Ta O O O O O O", "tags": "01101111001111000100001000001101110101111011110100001100111001111000101021211221222121121211111111222211122221221211122112212211122222112112221111111111111111111111111111", "positions_angstrom": [[9.99, 1.163, 5.2], [6.822, 1.414, 10.742], [9.567, 4.3, 15.272], [6.334, 0.602, 6.99], [10.17, 8.305, 9.157], [6.698, 4.377, 15.417], [6.68, 2.876, 14.738], [0.446, 9.519, 11.207], [8.33, 4.993, 7.692], [7.31, 4.896, 8.956], [10.517, 1.703, 9.078], [4.27, 8.532, 9.673], [8.238, 9.573, 10.548], [0.233, 2.897, 10.132], [10.016, 8.405, 7.58], [2.273, 7.023, 6.81], [2.165, 5.665, 5.912], [8.345, 7.123, 12.696], [5.89, 4.426, 8.276], [10.462, 2.546, 5.989], [2.137, 4.033, 7.981], [7.879, 7.685, 5.766], [4.002, 4.296, 11.499], [8.198, 4.75, 6.076], [9.816, 9.944, 7.08], [5.176, 10.099, 6.438], [4.969, 8.501, 6.66], [7.59, 0.715, 5.971], [5.868, 1.967, 11.946], [6.961, 6.302, 9.675], [8.616, 7.689, 7.204], [4.54, 2.763, 11.408], [9.929, 4.294, 10.338], [9.641, 8.733, 10.609], [2.608, 6.528, 8.335], [8.334, 4.083, 9.918], [9.007, 10.452, 5.754], [3.378, 4.708, 12.952], [2.936, 4.739, 10.368], [7.697, 0.419, 9.783], [2.73, 0.301, 11.483], [3.49, 7.952, 6.215], [5.971, 6.446, 10.948], [9.377, 7.412, 11.49], [9.052, 1.153, 9.39], [5.197, 0.69, 12.682], [8.546, 9.016, 5.003], [9.826, 4.718, 11.841], [6.987, 0.029, 8.355], [0.841, 7.789, 6.859], [8.214, 6.169, 5.233], [1.482, 3.083, 5.628], [4.623, 7.252, 10.592], [4.172, 10.176, 11.962], [6.249, 7.796, 5.922], [5.566, 3.624, 6.877], [2.008, 5.186, 9.11], [6.842, 6.952, 12.193], [1.197, 0.613, 9.287], [2.477, 4.132, 6.396], [10.492, 2.224, 7.572], [6.702, 2.789, 13.102], [4.921, 9.739, 10.56], [2.675, 8.936, 9.648], [5.435, 5.007, 11.352], [5.664, 2.043, 7.19], [4.088, 3.887, 6.249], [4.992, 8.235, 8.248], [1.757, 10.081, 10.397], [6.736, 4.058, 5.829], [0.436, 5.345, 9.534], [9.41, 3.754, 5.646], [3.899, 0.071, 21.521], [9.504, 0.158, 19.417], [2.487, 5.328, 22.006], [10.597, 3.732, 17.851], [5.272, 1.876, 19.806], [9.108, 1.829, 23.485], [9.11, 8.825, 23.486], [2.696, 5.006, 19.989], [1.372, 0.078, 21.72], [6.623, 3.58, 21.721], [1.05, 8.829, 23.532], [6.71, 1.788, 18.392], [10.403, 0.078, 23.113], [5.059, 8.955, 19.152], [2.627, 7.091, 18.417], [2.488, 8.828, 22.006], [2.387, 3.046, 15.043], [9.108, 5.33, 23.488], [8.225, 8.619, 13.392], [9.302, 3.721, 19.458], [10.178, 8.736, 19.534], [5.385, 3.28, 17.628], [10.47, 5.441, 19.716], [2.49, 0.323, 14.429], [6.312, 9.183, 17.334], [1.443, 8.66, 18.196], [9.151, 7.072, 21.528], [3.858, 8.826, 23.479], [9.151, 0.073, 21.53], [1.049, 1.829, 23.534], [4.118, 3.649, 19.456], [6.192, 7.1, 17.645], [1.584, 5.459, 18.375], [6.624, 0.08, 21.72], [3.898, 3.575, 21.522], [1.37, 3.578, 21.718], [5.151, 7.078, 23.107], [10.318, 7.922, 15.194], [7.739, 8.829, 22.013], [2.486, 1.829, 22.005], [5.402, 0.432, 17.698], [6.297, 1.828, 23.534], [7.889, 5.35, 19.822], [5.246, 2.188, 15.182], [10.453, 1.983, 19.688], [5.151, 0.077, 23.106], [10.403, 3.577, 23.112], [1.294, 2.034, 18.157], [2.664, 1.862, 19.804], [1.373, 7.077, 21.72], [6.624, 7.08, 21.722], [5.68, 7.179, 19.681], [5.151, 3.578, 23.107], [6.298, 5.328, 23.535], [8.542, 5.964, 17.103], [6.639, 5.097, 17.258], [5.331, 5.25, 19.169], [7.738, 1.829, 22.012], [3.856, 1.826, 23.476], [3.858, 5.329, 23.477], [1.051, 5.327, 23.532], [10.403, 7.077, 23.112], [2.518, 9.429, 19.71], [9.182, 6.969, 19.263], [3.9, 7.074, 21.521], [0.531, 0.136, 18.073], [7.526, 8.186, 19.731], [9.148, 3.576, 21.53], [7.738, 5.329, 22.014], [6.298, 8.83, 23.534], [4.004, 0.256, 19.3], [2.218, 9.058, 16.418], [8.047, 3.368, 17.739], [9.176, 9.294, 14.784], [10.822, 2.822, 13.399], [7.881, 0.077, 18.252], [3.096, 7.182, 14.649], [3.857, 2.849, 16.264], [9.193, 2.961, 16.317], [8.857, 6.076, 13.796], [3.381, 9.115, 14.926], [10.13, 6.093, 15.838], [3.88, 9.01, 13.031], [2.686, 5.394, 14.599], [7.933, 9.237, 16.115], [1.436, 5.529, 16.279], [4.038, 4.773, 15.851], [0.838, 5.575, 14.023], [10.046, 4.504, 13.452], [7.993, 1.974, 19.943], [7.906, 2.071, 15.443], [1.046, 1.6, 14.531], [3.063, 1.352, 17.244], [2.753, 3.702, 17.872], [10.176, 0.237, 14.216], [10.603, 7.057, 17.666], [5.015, 9.158, 15.785], [10.657, 1.898, 16.196]]}, "run_times": ["melt and quench of 2 cells with the learned potential PET-MAD, 64 runs (170 atoms): 2,696 to 5,265 s each on 4 vCPUs (AMD EPYC, Intel Xeon).", "r²SCAN relaxation, 128 runs (170 atoms): 122 to 1,030 s each on 16 vCPUs (AMD EPYC, Intel Xeon).", "HSE06 single point, 4 runs (170 atoms): 577 to 1,175 s each on 16 vCPUs (Intel Xeon)."]}